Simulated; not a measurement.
{"formula": "SrCuTeF", "space_group": "P4/nmm", "property": "doping limits", "method": {"name": "r²SCAN supercells of the charged native defects, at one k-point, corrected for their size, and set against HSE06's band edges", "program": "VASP 6.6.1, with our DFT code for the band edges and the permittivity, and pydefect 0.10.1 for the correction", "known_error": "Where two crystals' limits differed by 0.75 eV or more, the one with the lower value had reached the higher measured carrier density in 26 of 26 p-type pairs, mostly against three oxides, and 36 of 47 n-type ones, and in wide gaps the limits can be too hopeful by 0.7 eV or more."}, "notes": ["The limits are from vacancies of Sr, Cu, Te and F; interstitial Sr, Cu, Te and F; the antisites F on Te, F on Sr, F on Cu, Te on Sr, Te on Cu, Sr on F, Sr on Te, Sr on Cu, Cu on F, Cu on Te, Te on F and Cu on Sr. Net charges are in brackets, with any spin. With its electrons paired, each is taken at its usual charges, or, if it has none, at growing charges of both signs, up to one that is too great for it, and beyond 4 only as far as its ions' full charges lead. Unpaired electrons are tried where one of those states has a level for them. A listed state needn't be the defect's stable one anywhere in the gap, and at a high charge may include carriers that the host traps beside it. The supercell has 48 atoms, and its images lie 9.5 Å apart. There, at one mean-value k-point, away from Γ, VASP relaxed 103 defect structures with PBEsol, and then, with r²SCAN, each defect's best at each charge that it held. A relaxation stops, often at its first step in the second functional, once it is predicted to gain under 4 meV more in the first or 8 meV in the second, and that gain is counted. One that runs out of steps may have up to 50 meV left. The size correction (after Kumagai and Oba) uses a static permittivity of 12.1 to 13.1 by axis.", "A limit is the Fermi level at which the first of these native defects costs nothing, and says nothing of whether a dopant dissolves or is shallow. The growth may be as rich in F as the element is at 0 K, and isn't limited by the hot gas.", "The remaining notes are on the crystal's structure and ground state.", "r²SCAN puts Cu's and Ag's filled d levels too high, so such a compound's gap is typically 0.6 to 1.1 eV too narrow, and can close.", "With spin–orbit coupling a gap in r²SCAN is usually too narrow, so it needn't be nearer the real one than the gap without."], "values": {"host_band_gap_eV": 2.54, "p_type_limit_above_valence_band_eV": -0.83, "n_type_limit_below_conduction_band_eV": 1.99, "growth_for_these_limits": "the only one that competing phases leave"}, "structure": {"origin_choice": 2, "cell": {"a": 4.24, "c": 9.206}, "sites": [["Sr", "2c", 0.25, 0.25, 0.3542], ["Cu", "2a", 0.75, 0.25, 0], ["Te", "2c", 0.25, 0.25, 0.8262], ["F", "2b", 0.75, 0.25, 0.5]], "relaxed_in": "r²SCAN", "starting_structure": "a calculated one from the Materials Project"}, "ground_state": {"method": "r²SCAN", "program": "our DFT code", "energy_above_hull_meV_per_atom": 11, "magnetic_order": "none"}, "notes_on_the_results": {"notes": ["Aligned by the mean electrostatic potential, HSE06's valence-band top lies 0.51 eV below r²SCAN's, and its conduction-band bottom 0.20 eV above r²SCAN's, whose gap is 1.84 eV with the supercell's settings. These values leave out spin–orbit coupling, which narrows the ground state's gap by 0.15 eV. HSE06 can make a gap this wide too narrow, and both limits too hopeful. In our tests the limits were up to 0.7 eV too hopeful in main-group oxides and nitrides, and the gaps fell shortest in salts, while those of titanates and a tantalate were about right. The chemical potentials are bounded by the crystal's competing phases, calculated in our DFT code with r²SCAN at 0 K. Any lower form of its own formula is ignored. These energies put the crystal 11 meV per atom above its competing phases of other formulas, which is within the functional's error, so it is taken as level with them, which narrows the chemical potentials' range or fixes them.", "p-type limit: −0.83 eV, counted from the valence-band top into the gap, and so inside the band. Only with the Fermi level there would interstitial Cu (+) cost nothing. This is with chemical potentials, counted from the elements at 0 K, of −3.86 eV for Sr, 0.00 eV for Cu, −0.22 eV for Te and −4.43 eV for F, in equilibrium with elemental Cu, solid Cu₇Te₄ from OQMD, solid SrF₂ from the Materials Project and solid SrTe from the Materials Project.", "In that growth, with the Fermi level at the valence-band top, the formation energies, in the order in which the donors would pin it, are 0.83 eV for interstitial Cu (+), 1.76 eV for the Te vacancy (2+), 1.01 eV for the F vacancy (+), 5.19 eV for Sr on Te (4+), 4.87 eV for Te on Cu (3+), 1.67 eV for F on Te (+), 5.12 eV for Sr on Te (3+, spin 1/2), 3.67 eV for Cu on F (2+), 4.11 eV for interstitial Sr (2+), 6.18 eV for Sr on F (3+), 2.24 eV for Cu on Te (+), 2.51 eV for Te on Cu (+), 5.58 eV for Sr on Te (2+), 2.85 eV for the Te vacancy (+, spin 1/2), 2.90 eV for Sr on Cu (+), 3.79 eV for Cu on F (+, spin 1/2), 7.59 eV for Sr on F (2+, spin 1/2), 5.36 eV for interstitial Sr (+, spin 1/2), 6.73 eV for Sr on Te (+, spin 1/2) and 9.53 eV for Sr on F (+). Where a defect costs more at a greater charge, by these energies it never takes that charge with the Fermi level in the gap. For a lower form of Sr on F (+) there is only a rough estimate from PBEsol, by which it would pin the Fermi level later. Interstitial Cu (+) has 4 Cu at 2.46 Å, 1 Te at 2.49 Å and 1 Sr at 2.94 Å.", "n-type limit: 1.99 eV, counted from the conduction-band bottom into the gap. With the Fermi level there, the Cu vacancy (−) costs nothing. This is in the same growth.", "In that growth, with the Fermi level at the conduction-band bottom, the formation energies, in the order in which the acceptors would pin it, are −1.99 eV for the Cu vacancy (−), −3.22 eV for the Sr vacancy (2−), −1.01 eV for Cu on Sr (−), −2.78 eV for F on Sr (3−), −1.30 eV for F on Cu (2−), −2.47 eV for Te on Sr (4−), −0.83 eV for Te on Sr (2−), −1.11 eV for Te on Sr (3−, spin 1/2), −0.66 eV for F on Cu (3−, spin 1/2), −0.30 eV for F on Cu (4−), 0.18 eV for F on Cu (−, spin 1/2), 0.97 eV for the Te vacancy (3−, spin 1/2), 0.35 eV for interstitial F (−), 1.96 eV for Cu on Te (4−, spin 1/2), 1.57 eV for Cu on Te (3−), 1.15 eV for the Te vacancy (2−), 1.84 eV for Cu on Te (2−, spin 1/2), 2.15 eV for interstitial Te (2−), 1.73 eV for the Te vacancy (−, spin 1/2), 1.78 eV for Te on F (−), 2.00 eV for the F vacancy (−), 2.13 eV for Cu on Te (−), 2.68 eV for interstitial Te (−, spin 1/2), 7.56 eV for Sr on Te (2−) and 8.05 eV for Sr on Te (−, spin 1/2). Where a defect costs more at a greater charge, by these energies it never takes that charge with the Fermi level in the gap. For a lower form of F on Cu (4−), Sr on F (−), Sr on F (3−) and Sr on Te (4−) there is only a rough estimate from PBEsol, by which each would pin the Fermi level later. Around the Cu vacancy (−), its 4 nearest Te (at first 2.66 Å away) move by under 0.05 Å on average, and its 4 nearest Cu (at first 3.00 Å away) move by under 0.05 Å on average.", "Interstitial F (+), F on Sr (+), F on Cu (2+), F on Cu (+), Te on Sr (2+), Te on Sr (+), Te on Cu (2+), Cu on F (4+), Cu on F (3+), Cu on Te (3+), Cu on Te (2+) and F on Sr (−) are left out, since each doesn't hold that charge here, and takes electrons from the valence band or from distant atoms. Sr on Te (3−), Cu on F (2−), Cu on F (−) and Cu on Sr (2−) are left out, since each doesn't hold that charge here, and gives electrons to the conduction band or to distant atoms. Whether a defect holds a charge was tested only in PBEsol or r²SCAN, so a state that is left out might be held with the Fermi level between r²SCAN's band edge and HSE06's. The p-type limit lies beyond r²SCAN's own band edge, so such a state could pin the Fermi level sooner. A hole or an electron in a wide orbital that is made of a band's own states is taken to move with that band's edge from r²SCAN to HSE06. The formation energies above include that change, which is 1.01 eV for Te on Cu (3+) and 0.51 eV for Te on Sr (3−, spin 1/2). Far inside a band, a charge state that wasn't calculated can form first. So may one that the defect doesn't hold at the band's edge. Such a limit can therefore be too hopeful, by up to about 1 eV."]}, "run_times": {"this_property": ["Our DFT code, r²SCAN single point (8 atoms, 64 k-points): 6 s on 4 vCPUs (AMD EPYC).", "Our DFT code, HSE06 single point (8 atoms, 64 k-points): 17 s on 16 vCPUs (AMD EPYC).", "Our DFT code, r²SCAN single point with band energies (8 atoms, 128 k-points, bands at 4 k-points): 9 s on 4 vCPUs (AMD EPYC).", "Our DFT code, r²SCAN DFPT Γ-point phonons, permittivity and Born charges with their ground state (8 atoms, 100 k-points, further k-points of its own for the field's response): 28 s on 16 vCPUs (AMD EPYC).", "pydefect, finite-size charge corrections, 149 runs: 2 to 4 s each on 4 vCPUs, summing to 6.5 min.", "Its runs, timed or not, include those on the perfect crystal, and any on an element, but not those behind its hull of competing phases."]}}